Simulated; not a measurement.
{"material": "amorphous Sm₀.₉Si₀.₁O₁.₅₅ on 4H-SiC", "family": "amorphous insulators on GaN and silicon carbide", "design": {"channel": "4H-SiC", "host": "Sm", "guest": "Si", "share": 0.1, "nitrogen": 0}, "what": "one cell of amorphous Sm₀.₉Si₀.₁O₁.₅₅", "formula": "Sm34O59Si4", "method": "Quenched from the melt with the learned potential PET-MAD, which also gave the vibrations, and relaxed with its cell in r²SCAN (our DFT code). The gap with vibrations is from one snapshot, so its difference from the gap at rest is noisy. A gap is at Γ. It passes over one filled level for every 20 anions, and up to as many empty ones that are spread over fewer than ten atoms. The optical permittivity is from r²SCAN in VASP.", "check_against_measurements": {"summary": "Barriers for holes were compared with 18 photoemission values from three groups, mostly of simple oxides on GaN. A change of insulator within one group's values was 0.63 eV off, against 1.03 eV for predicting no change, but among the metal oxides alone it was hardly better than predicting no change. Barriers for electrons failed the same check (1.6 eV off, no better than no change), and oxynitrides, the interface's own dipole and the other properties are unchecked.", "properties": {"barrier for holes": {"bar": "missed, with an error in a change of 0.63 eV, where 0.5 was allowed and predicting no change gives 1.03", "least_change_taken_as_resolved": "0.65 eV"}}, "failed": {"barrier for electrons": "an error in a change of 1.63 eV, against a bar of 0.50 and 1.60 for predicting no change"}}, "caveats": ["The learned potential treated Sm as Y. DFT has Sm with its 4f shell in the core, so the edges leave out any 4f levels.", "The hybrid's gaps of these glasses can miss those of real films by about 2 eV either way. Silica's is 9.9 eV against a measured 8.9 (Afanas'ev and Stesmans, 2000), and MgO's barriers on GaN are 2.3 eV for holes and 0.1 for electrons, against a measured 1.2 and 2.8 (Supardan and colleagues, 2019)."], "caution": "Some of these results are doubtful; see the notes after them.", "quench_ps": 14.4, "partly_crystallised": false, "density_g_cm3": 6.843, "optical_permittivity_zz": 3.916, "gap_ev": {"r2scan": 3.737, "hse06": 4.734, "dielectric_dependent_pbe0": 5.516, "dielectric_dependent_pbe0_with_vibrations": 5.533}, "cations": {"Si": {"anions_around": 4.0, "median_bond_angstrom": 1.635}, "Sm": {"anions_around": 6.529, "median_bond_angstrom": 2.37}}, "largest_force_left_ev_angstrom": 0.037, "structure_from_learned_potential": {"lattice_angstrom": [[11.209, 0.0, 0.0], [0.0, 11.209, 0.0], [0.0, 0.0, 11.209]], "sites_fractional": [["O", 0.1151, 0.4851, 0.8233], ["O", 0.0865, 0.9645, 0.676], ["O", 0.6399, 0.2349, 0.8922], ["O", 0.5045, 0.0931, 0.0692], ["Sm", 0.327, 0.5226, 0.4288], ["Sm", 0.5692, 0.9048, 0.0916], ["O", 0.3634, 0.9304, 0.158], ["Sm", 0.437, 0.1831, 0.605], ["Sm", 0.2633, 0.3533, 0.8183], ["O", 0.3685, 0.9034, 0.6057], ["O", 0.9922, 0.1589, 0.1977], ["Sm", 0.9176, 0.2109, 0.3742], ["O", 0.4567, 0.4817, 0.2636], ["O", 0.9565, 0.2965, 0.8141], ["O", 0.6319, 0.2277, 0.5331], ["Si", 0.7041, 0.1079, 0.5757], ["Sm", 0.0003, 0.1356, 0.7116], ["O", 0.8706, 0.7487, 0.9903], ["Sm", 0.0247, 0.2945, 0.0111], ["Sm", 0.042, 0.7302, 0.3506], ["O", 0.3631, 0.5352, 0.8417], ["O", 0.8411, 0.2156, 0.0071], ["Sm", 0.5007, 0.5259, 0.9972], ["O", 0.3624, 0.6203, 0.5944], ["Sm", 0.4756, 0.7643, 0.5289], ["Sm", 0.3593, 0.3318, 0.1763], ["Sm", 0.9687, 0.8115, 0.643], ["O", 0.3098, 0.9164, 0.8849], ["Si", 0.1208, 0.4544, 0.252], ["O", 0.4378, 0.1232, 0.8279], ["O", 0.474, 0.331, 0.7502], ["Sm", 0.1238, 0.8812, 0.8983], ["O", 0.1229, 0.7456, 0.5427], ["Si", 0.857, 0.7535, 0.1347], ["Sm", 0.7075, 0.7278, 0.8382], ["Sm", 0.1455, 0.0412, 0.2428], ["Sm", 0.7525, 0.6215, 0.5275], ["O", 0.1653, 0.4696, 0.5725], ["Sm", 0.5923, 0.3687, 0.3946], ["O", 0.3989, 0.7041, 0.3559], ["O", 0.1437, 0.4404, 0.1086], ["Sm", 0.465, 0.9178, 0.7722], ["Sm", 0.5042, 0.5307, 0.7011], ["Sm", 0.7752, 0.3907, 0.885], ["Sm", 0.4388, 0.0692, 0.2866], ["O", 0.3995, 0.3445, 0.4951], ["O", 0.802, 0.1236, 0.6831], ["O", 0.9163, 0.8706, 0.2069], ["O", 0.7213, 0.5297, 0.3408], ["O", 0.4814, 0.6952, 0.0977], ["O", 0.6255, 0.8986, 0.8914], ["O", 0.6333, 0.5443, 0.8618], ["O", 0.6434, 0.7603, 0.4324], ["O", 0.5951, 0.0307, 0.6378], ["O", 0.9309, 0.0069, 0.87], ["Sm", 0.8212, 0.4582, 0.1941], ["Sm", 0.2049, 0.9456, 0.5173], ["O", 0.1618, 0.7369, 0.0388], ["O", 0.6626, 0.4185, 0.0707], ["Sm", 0.0425, 0.6047, 0.9716], ["O", 0.7601, 0.2861, 0.2823], ["O", 0.8145, 0.4951, 0.6819], ["O", 0.0881, 0.0968, 0.424], ["O", 0.2345, 0.2205, 0.6724], ["Sm", 0.7567, 0.8921, 0.3536], ["O", 0.1208, 0.0005, 0.0509], ["O", 0.591, 0.9545, 0.2817], ["O", 0.7171, 0.7584, 0.1761], ["O", 0.1666, 0.5873, 0.2952], ["O", 0.2219, 0.3719, 0.3192], ["O", 0.9913, 0.4065, 0.2952], ["O", 0.333, 0.0989, 0.4539], ["O", 0.1764, 0.8647, 0.3246], ["O", 0.1923, 0.228, 0.9426], ["O", 0.9297, 0.6401, 0.1899], ["O", 0.7317, 0.019, 0.0719], ["Sm", 0.572, 0.6478, 0.2775], ["Sm", 0.9903, 0.4241, 0.6703], ["O", 0.7843, 0.0593, 0.4613], ["O", 0.8872, 0.7648, 0.4564], ["O", 0.0579, 0.7222, 0.7971], ["Sm", 0.1927, 0.2644, 0.491], ["O", 0.9918, 0.2697, 0.553], ["Sm", 0.2043, 0.6218, 0.6966], ["Sm", 0.3163, 0.0757, 0.0039], ["Sm", 0.6613, 0.2105, 0.1165], ["Si", 0.4991, 0.2483, 0.868], ["O", 0.7926, 0.7536, 0.6796], ["O", 0.5418, 0.7349, 0.7191], ["O", 0.5715, 0.5391, 0.5176], ["O", 0.9087, 0.4616, 0.0056], ["Sm", 0.9213, 0.0305, 0.069], ["O", 0.2846, 0.1593, 0.19], ["O", 0.5142, 0.2457, 0.2589], ["Sm", 0.2968, 0.7567, 0.1824], ["Sm", 0.7395, 0.0591, 0.8645], ["O", 0.4287, 0.3212, 0.9766]]}, "structure_after_r2scan": {"lattice_angstrom": [[11.651, -0.105, -0.201], [-0.105, 11.623, 0.056], [-0.201, 0.056, 11.058]], "sites_fractional": [["O", 0.1158, 0.4887, 0.8294], ["O", 0.0973, 0.9582, 0.6929], ["O", 0.6348, 0.2418, 0.889], ["O", 0.5106, 0.0839, 0.0711], ["Sm", 0.3332, 0.5219, 0.4304], ["Sm", 0.5695, 0.9045, 0.1058], ["O", 0.3583, 0.9389, 0.1576], ["Sm", 0.4289, 0.1756, 0.6021], ["Sm", 0.2567, 0.3542, 0.8139], ["O", 0.3911, 0.9392, 0.5978], ["O", 0.9901, 0.1507, 0.1908], ["Sm", 0.9114, 0.2013, 0.3658], ["O", 0.4557, 0.4849, 0.232], ["O", 0.0188, 0.2698, 0.8081], ["O", 0.6098, 0.2, 0.5016], ["Si", 0.7022, 0.1142, 0.5676], ["Sm", 0.9976, 0.1234, 0.6857], ["O", 0.8739, 0.768, 0.995], ["Sm", 0.0256, 0.283, 0.0146], ["Sm", 0.0443, 0.7315, 0.3541], ["O", 0.3624, 0.5334, 0.843], ["O", 0.8351, 0.1876, 0.9879], ["Sm", 0.4992, 0.5264, 0.0096], ["O", 0.3612, 0.6428, 0.5929], ["Sm", 0.4813, 0.7871, 0.5161], ["Sm", 0.3381, 0.3297, 0.1566], ["Sm", 0.9616, 0.8128, 0.6517], ["O", 0.3123, 0.9165, 0.8859], ["Si", 0.1172, 0.4557, 0.2526], ["O", 0.4404, 0.1326, 0.8249], ["O", 0.4773, 0.3371, 0.7395], ["Sm", 0.1263, 0.88, 0.8986], ["O", 0.1187, 0.751, 0.5521], ["Si", 0.8609, 0.7525, 0.1398], ["Sm", 0.7069, 0.7412, 0.8541], ["Sm", 0.146, 0.037, 0.2444], ["Sm", 0.7541, 0.6119, 0.5316], ["O", 0.1785, 0.4631, 0.5865], ["Sm", 0.5842, 0.3668, 0.3847], ["O", 0.4016, 0.6971, 0.3519], ["O", 0.1327, 0.4516, 0.107], ["Sm", 0.4713, 0.9232, 0.7817], ["Sm", 0.4992, 0.5459, 0.7009], ["Sm", 0.7557, 0.404, 0.8753], ["Sm", 0.4428, 0.0741, 0.2955], ["O", 0.3977, 0.3382, 0.4832], ["O", 0.7959, 0.1717, 0.6653], ["O", 0.925, 0.8594, 0.2165], ["O", 0.7195, 0.5249, 0.3419], ["O", 0.4858, 0.7084, 0.0934], ["O", 0.6379, 0.9162, 0.9066], ["O", 0.6309, 0.558, 0.8654], ["O", 0.6517, 0.7522, 0.442], ["O", 0.6218, 0.0319, 0.6542], ["O", 0.9081, 0.9934, 0.8375], ["Sm", 0.8221, 0.4585, 0.1942], ["Sm", 0.2063, 0.9447, 0.5278], ["O", 0.1578, 0.7387, 0.0448], ["O", 0.6675, 0.421, 0.0661], ["Sm", 0.0391, 0.6, 0.9768], ["O", 0.7568, 0.2889, 0.2826], ["O", 0.8153, 0.4733, 0.686], ["O", 0.0757, 0.0806, 0.4387], ["O", 0.2415, 0.2122, 0.6692], ["Sm", 0.7556, 0.8938, 0.3503], ["O", 0.1091, 0.0143, 0.0391], ["O", 0.5616, 0.9194, 0.314], ["O", 0.7255, 0.7549, 0.176], ["O", 0.1564, 0.5814, 0.3071], ["O", 0.2198, 0.376, 0.3121], ["O", 0.9949, 0.397, 0.2883], ["O", 0.3129, 0.1029, 0.4424], ["O", 0.184, 0.8628, 0.3297], ["O", 0.2178, 0.257, 0.9817], ["O", 0.9277, 0.6363, 0.1832], ["O", 0.7375, 0.0183, 0.1647], ["Sm", 0.5747, 0.6469, 0.28], ["Sm", 0.9955, 0.4147, 0.674], ["O", 0.7854, 0.0555, 0.4687], ["O", 0.8865, 0.7559, 0.4614], ["O", 0.0552, 0.717, 0.8013], ["Sm", 0.1904, 0.2616, 0.4822], ["O", 0.9977, 0.2733, 0.5391], ["Sm", 0.2051, 0.6248, 0.7015], ["Sm", 0.3217, 0.0801, 0.0013], ["Sm", 0.6599, 0.2088, 0.1146], ["Si", 0.4994, 0.2574, 0.8596], ["O", 0.7967, 0.7296, 0.6941], ["O", 0.5429, 0.7505, 0.7217], ["O", 0.5554, 0.5378, 0.5049], ["O", 0.9064, 0.4445, 0.9948], ["Sm", 0.9054, 0.0147, 0.0607], ["O", 0.287, 0.1527, 0.1942], ["O", 0.5078, 0.2499, 0.2419], ["Sm", 0.3029, 0.7623, 0.1815], ["Sm", 0.7361, 0.0766, 0.8346], ["O", 0.4396, 0.3225, 0.9707]]}, "notes_on_the_results": {"known_limit": "Against 12 measured cases on GaN and SiC, ten of this method's conduction edges were within about 0.8 eV, as often high as low. MgO's was about 3 eV too low, and that of an oxide of Al and Ti 1.5 eV too high. So a change in the barrier for electrons between insulators was no better than predicting none. Where our DFT code holds a lanthanide's 4f shell in the core, it uses pslibrary's PAW files with an added f projector. That projector was set by agreement with VASP, so a repeat in VASP isn't wholly independent. "}, "run_times": ["r²SCAN and HSE06 on the channel's crystal in our DFT code (8 atoms): 8 s on 16 vCPUs (Intel Xeon).", "melt, quench and vibrations of the glass with PET-MAD, 6 runs (97 atoms): 747 to 2,359 s each on 4 vCPUs (AMD EPYC, Intel Xeon).", "r²SCAN relaxation of the glass in our DFT code, 6 runs (97 atoms): 131 to 551 s each on 16 vCPUs (AMD EPYC, Intel Xeon).", "levels of the glass in our DFT code, once with HSE06 and twice with dielectric-dependent PBE0, 6 runs (97 atoms): 190 to 382 s each on 16 vCPUs (AMD EPYC).", "melt and quench of the insulator on the channel with PET-MAD, 10 runs (272 atoms): 1,001 to 2,821 s each on 16 vCPUs (AMD EPYC).", "r²SCAN relaxation of the stack in our DFT code, 10 runs (368 atoms): 219 to 696 s each on 16 vCPUs (AMD EPYC, Intel Xeon)."]}